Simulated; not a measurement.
{"material": "amorphous Mg₀.₆Ti₀.₄O₁.₄ on GaAs", "family": "amorphous insulators on silicon, germanium and other cubic channels", "design": {"channel": "GaAs", "host": "Mg", "guest": "Ti", "share": 0.4, "nitrogen": 0}, "what": "one periodic stack of amorphous Mg₀.₆Ti₀.₄O₁.₄ and GaAs(001), with two interfaces", "formula": "Ga48Mg36Ti24As40O96", "method": "A stack is periodic, with two abrupt interfaces on GaAs(001), and has no native oxide, interlayer, hydrogen or fixed charge. Both of the channel's faces end in Ga. The insulator has just enough extra anions to take the electrons of the faces' cut bonds. The insulator was melted and quenched between the faces by the learned potential PET-MAD, with every mass set to 25 u, under restraints that keep the channel whole, its back bonds free of anions, the anions apart and the film unpolarised. Then r²SCAN relaxed it for up to about eight steps at one k-point, with the channel's inner planes held, and lined up the two sides by the potentials at their atoms. The insulator's edges are medians over 6 cells of the glass alone, which PET-MAD quenched and r²SCAN relaxed. They are from PBE0 with 1/ε∞ of exact exchange, in one snapshot of PET-MAD's zero-point and 300 K vibrations. The channel's edges are HSE06's at r²SCAN's lattice, with the valence edge raised as spin–orbit coupling raises r²SCAN's. The code is our DFT code, but for the channel's lattice and spin–orbit shift and the glass's ε∞, which are VASP's.", "check_against_measurements": {"summary": "This method failed its check, against internal photoemission from one group on 12 channels and photoemission from seven groups on silicon. Between channels, a change in the insulator's conduction edge over the channel's valence edge was 0.68 eV off (root mean square), where 0.5 was allowed and predicting no change gives 0.70. A change of insulator was 0.69 eV off for electrons, against 0.64, and 0.87 for holes, against 0.92. Without silica, both were about twice as far off as predicting no change. Against internal photoemission, the conduction edges of insulators other than silica lay 0.5 eV too low on silicon, on average, and 0.5 eV too high on germanium. Barriers for holes were 0.7 eV too high on average, and Al₂O₃'s and HfO₂'s on silicon 0.9 to 2.3 eV too high. Nine of the alloy channels weren't compared, SiGe among them. The channel's gap, which the barrier for electrons subtracts, is unchecked, as are the density, the permittivity and the bonds.", "properties": {}}, "caveats": ["The potential feels no long-range field, and it sets where the ions near the interface end up, and so the interface's dipole. Melting eight pairs again in r²SCAN moved their mean barriers by up to 0.7 eV, and the standard errors leave that out.", "A stack has a gap if r²SCAN gives it over 0.3 eV at its one k-point. The others are averaged in, and the mean is unsound if they are the majority.", "By our own rule, a cell is partly crystallised if its cations' strongest Bragg peak is over half a perfect crystal's. Glassy ones have 0.15 to 0.4 of it, and some lie between.", "The hybrid's gaps of these glasses can miss those of real films by about 2 eV either way. Silica's is 9.9 eV against a measured 8.9 (Afanas'ev and Stesmans, 2000)."], "this_stack": {"electron_barrier_ev": 1.787, "hole_barrier_ev": 2.831, "r2scan_gap_at_one_k_point_ev": 1.526}, "mean_of_all_stacks": {"electron_barrier_ev": 1.76, "hole_barrier_ev": 2.858, "percent_with_a_gap": 100.0}, "partly_crystallised": false, "strongest_bragg_peak_of_the_cations": 0.218, "mean_atom_of_the_channel_faces": {"bonds_to_insulator_anions": 1.938, "bonds_to_insulator_cations": 0.375, "bonds_along_the_face": 0.0, "share_with_under_four_bonds": 0.062}, "largest_force_left_ev_angstrom": 0.103, "quench_ps": 13.8, "structure_from_learned_potential": {"lattice_angstrom": [[11.336, 0.0, 0.0], [0.0, 11.336, 0.0], [0.0, 0.0, 32.003]], "sites_fractional": [["Ga", 0.0522, 0.0442, 0.4408], ["Ga", 0.2536, 0.2599, 0.4373], ["Ga", 0.9829, 0.4987, 0.443], ["Ga", 0.2781, 0.7631, 0.4532], ["Ga", 0.4824, 0.9835, 0.4498], ["Ga", 0.7711, 0.2615, 0.4328], ["Ga", 0.46, 0.4757, 0.4503], ["Ga", 0.7677, 0.7688, 0.4392], ["As", 0.1231, 0.3877, 0.3981], ["As", 0.3832, 0.1243, 0.4004], ["As", 0.138, 0.8744, 0.404], ["As", 0.374, 0.6247, 0.4024], ["As", 0.616, 0.3802, 0.4022], ["As", 0.8899, 0.1225, 0.396], ["As", 0.6229, 0.8825, 0.4012], ["As", 0.876, 0.6297, 0.3955], ["Ga", 0.0058, 0.2565, 0.353], ["Ga", 0.2539, 0.9998, 0.3559], ["Ga", 0.0071, 0.7556, 0.3553], ["Ga", 0.2517, 0.5069, 0.3546], ["Ga", 0.5025, 0.2503, 0.355], ["Ga", 0.7507, 0.0002, 0.3544], ["Ga", 0.5027, 0.748, 0.3563], ["Ga", 0.7468, 0.5029, 0.3546], ["As", 0.125, 0.125, 0.31], ["As", 0.375, 0.375, 0.31], ["As", 0.125, 0.625, 0.31], ["As", 0.375, 0.875, 0.31], ["As", 0.625, 0.125, 0.31], ["As", 0.875, 0.375, 0.31], ["As", 0.625, 0.625, 0.31], ["As", 0.875, 0.875, 0.31], ["Ga", 0.0, 0.0, 0.2657], ["Ga", 0.25, 0.25, 0.2657], ["Ga", 0.0, 0.5, 0.2657], ["Ga", 0.25, 0.75, 0.2657], ["Ga", 0.5, 0.0, 0.2657], ["Ga", 0.75, 0.25, 0.2657], ["Ga", 0.5, 0.5, 0.2657], ["Ga", 0.75, 0.75, 0.2657], ["As", 0.125, 0.375, 0.2214], ["As", 0.375, 0.125, 0.2214], ["As", 0.125, 0.875, 0.2214], ["As", 0.375, 0.625, 0.2214], ["As", 0.625, 0.375, 0.2214], ["As", 0.875, 0.125, 0.2214], ["As", 0.625, 0.875, 0.2214], ["As", 0.875, 0.625, 0.2214], ["Ga", 0.0, 0.25, 0.1771], ["Ga", 0.25, 0.0, 0.1771], ["Ga", 0.0, 0.75, 0.1771], ["Ga", 0.25, 0.5, 0.1771], ["Ga", 0.5, 0.25, 0.1771], ["Ga", 0.75, 0.0, 0.1771], ["Ga", 0.5, 0.75, 0.1771], ["Ga", 0.75, 0.5, 0.1771], ["As", 0.125, 0.125, 0.1328], ["As", 0.375, 0.375, 0.1328], ["As", 0.125, 0.625, 0.1328], ["As", 0.375, 0.875, 0.1328], ["As", 0.625, 0.125, 0.1328], ["As", 0.875, 0.375, 0.1328], ["As", 0.625, 0.625, 0.1328], ["As", 0.875, 0.875, 0.1328], ["Ga", 0.9984, 0.9985, 0.0838], ["Ga", 0.247, 0.2534, 0.0884], ["Ga", 0.0015, 0.4959, 0.0904], ["Ga", 0.2443, 0.7563, 0.0851], ["Ga", 0.4971, 0.0025, 0.0887], ["Ga", 0.755, 0.2464, 0.0873], ["Ga", 0.4907, 0.5031, 0.0875], ["Ga", 0.7473, 0.756, 0.0907], ["As", 0.1238, 0.3792, 0.0446], ["As", 0.3726, 0.1312, 0.0436], ["As", 0.1147, 0.8695, 0.0345], ["As", 0.3622, 0.6251, 0.0395], ["As", 0.6174, 0.3675, 0.0458], ["As", 0.8745, 0.1271, 0.0365], ["As", 0.6213, 0.8748, 0.0468], ["As", 0.8775, 0.627, 0.0499], ["Ga", 0.0186, 0.2537, 0.9952], ["Ga", 0.2363, 0.0226, 0.998], ["Ga", 0.9839, 0.7132, 0.9914], ["Ga", 0.2147, 0.5203, 0.9946], ["Ga", 0.5082, 0.2401, 0.9967], ["Ga", 0.7182, 0.014, 0.9985], ["Ga", 0.5074, 0.7373, 0.0009], ["Ga", 0.7146, 0.5336, 0.0173], ["Mg", 0.3164, 0.1064, 0.5955], ["O", 0.1399, 0.744, 0.7291], ["Ti", 0.7844, 0.4102, 0.6481], ["Ti", 0.7573, 0.7075, 0.6855], ["O", 0.5524, 0.0807, 0.8959], ["Mg", 0.005, 0.9774, 0.8426], ["O", 0.9838, 0.3229, 0.946], ["O", 0.2655, 0.195, 0.5468], ["Mg", 0.8498, 0.2376, 0.8061], ["Mg", 0.5386, 0.7937, 0.6617], ["O", 0.7136, 0.6535, 0.4775], ["Mg", 0.0677, 0.4709, 0.9239], ["O", 0.7956, 0.9639, 0.5516], ["Mg", 0.6287, 0.2252, 0.9131], ["Ti", 0.5691, 0.06, 0.6386], ["O", 0.2438, 0.3401, 0.7148], ["O", 0.5435, 0.0156, 0.5005], ["O", 0.0068, 0.5845, 0.4885], ["Mg", 0.4219, 0.1296, 0.8651], ["O", 0.8037, 0.5671, 0.6488], ["O", 0.8946, 0.3412, 0.6152], ["O", 0.6426, 0.8979, 0.8574], ["O", 0.5337, 0.742, 0.5452], ["O", 0.161, 0.3975, 0.5448], ["O", 0.1445, 0.1675, 0.4636], ["Mg", 0.3776, 0.6302, 0.537], ["Mg", 0.7527, 0.4887, 0.8745], ["O", 0.9262, 0.5521, 0.8883], ["O", 0.8499, 0.83, 0.7033], ["Ti", 0.0994, 0.5492, 0.6729], ["O", 0.4564, 0.7157, 0.8371], ["O", 0.368, 0.4714, 0.5644], ["O", 0.4712, 0.111, 0.7495], ["O", 0.6288, 0.3886, 0.6234], ["Ti", 0.0626, 0.0341, 0.6263], ["O", 0.5155, 0.8168, 0.9525], ["O", 0.7058, 0.6717, 0.888], ["O", 0.1225, 0.4214, 0.633], ["Mg", 0.6924, 0.7551, 0.9461], ["O", 0.356, 0.0205, 0.8233], ["Mg", 0.404, 0.9781, 0.7199], ["Ti", 0.876, 0.9563, 0.7532], ["O", 0.4268, 0.2516, 0.8186], ["O", 0.0245, 0.0509, 0.5722], ["O", 0.9572, 0.2739, 0.5417], ["O", 0.8134, 0.6055, 0.7349], ["O", 0.398, 0.4062, 0.6497], ["Mg", 0.0806, 0.117, 0.7589], ["Ti", 0.1768, 0.8929, 0.7555], ["Mg", 0.3349, 0.8371, 0.8179], ["O", 0.2392, 0.4438, 0.9464], ["Ti", 0.0374, 0.4016, 0.58], ["O", 0.9392, 0.0769, 0.7959], ["Mg", 0.8887, 0.4492, 0.7417], ["O", 0.2502, 0.6797, 0.5001], ["Ti", 0.8328, 0.661, 0.7881], ["O", 0.7918, 0.5255, 0.8158], ["Mg", 0.8946, 0.661, 0.6026], ["Mg", 0.021, 0.8112, 0.6886], ["Ti", 0.5131, 0.3046, 0.6592], ["O", 0.6995, 0.7792, 0.6361], ["Mg", 0.1314, 0.6194, 0.7751], ["O", 0.142, 0.9067, 0.8085], ["O", 0.8714, 0.3788, 0.4625], ["O", 0.8708, 0.7427, 0.954], ["O", 0.0979, 0.4071, 0.8648], ["Mg", 0.3718, 0.3884, 0.9153], ["O", 0.5247, 0.3325, 0.713], ["O", 0.6236, 0.3631, 0.8723], ["O", 0.7614, 0.6762, 0.5586], ["O", 0.6074, 0.696, 0.7051], ["O", 0.7464, 0.2009, 0.4874], ["Mg", 0.8855, 0.7218, 0.8944], ["O", 0.3649, 0.7872, 0.6586], ["Ti", 0.6133, 0.7473, 0.8472], ["Ti", 0.7477, 0.9842, 0.8924], ["O", 0.327, 0.929, 0.5825], ["Mg", 0.4991, 0.9853, 0.942], ["O", 0.0867, 0.6024, 0.9712], ["O", 0.6316, 0.6309, 0.9847], ["O", 0.0123, 0.6685, 0.6519], ["O", 0.1928, 0.2271, 0.7914], ["O", 0.2907, 0.2306, 0.891], ["O", 0.5018, 0.5465, 0.4996], ["O", 0.5246, 0.9575, 0.6776], ["Mg", 0.1512, 0.2686, 0.6714], ["Ti", 0.3457, 0.1334, 0.7836], ["O", 0.253, 0.6757, 0.5868], ["O", 0.78, 0.0769, 0.7337], ["O", 0.1813, 0.1378, 0.6336], ["O", 0.3399, 0.8464, 0.7525], ["Ti", 0.8211, 0.3204, 0.5139], ["O", 0.8815, 0.9, 0.8776], ["Ti", 0.2628, 0.8148, 0.6161], ["Mg", 0.8797, 0.1685, 0.5906], ["Mg", 0.3149, 0.7071, 0.7143], ["O", 0.6814, 0.2684, 0.7887], ["Ti", 0.9678, 0.4623, 0.8391], ["O", 0.4983, 0.3098, 0.9463], ["O", 0.7873, 0.1385, 0.898], ["O", 0.8103, 0.3498, 0.6988], ["Mg", 0.6675, 0.0767, 0.5334], ["O", 0.2185, 0.4629, 0.7879], ["O", 0.3982, 0.5894, 0.7484], ["Ti", 0.9289, 0.9118, 0.5267], ["O", 0.2533, 0.5803, 0.6753], ["O", 0.3781, 0.8767, 0.4742], ["Ti", 0.3247, 0.3423, 0.534], ["O", 0.0533, 0.4977, 0.7241], ["O", 0.6546, 0.176, 0.6636], ["O", 0.0311, 0.9588, 0.7289], ["O", 0.9271, 0.0976, 0.6454], ["O", 0.4431, 0.1628, 0.6331], ["Mg", 0.6286, 0.1856, 0.7359], ["O", 0.8683, 0.3374, 0.8574], ["O", 0.012, 0.0167, 0.495], ["O", 0.3568, 0.47, 0.8586], ["O", 0.9727, 0.3605, 0.785], ["O", 0.303, 0.0165, 0.9417], ["O", 0.2439, 0.0474, 0.7417], ["Mg", 0.5702, 0.6151, 0.7581], ["O", 0.5944, 0.1076, 0.98], ["Mg", 0.9366, 0.2288, 0.8981], ["O", 0.9862, 0.6129, 0.8047], ["O", 0.7233, 0.9349, 0.9466], ["O", 0.5337, 0.4916, 0.8003], ["O", 0.0377, 0.2336, 0.7166], ["Mg", 0.8788, 0.6739, 0.5116], ["O", 0.8678, 0.8343, 0.7887], ["Ti", 0.3664, 0.5725, 0.815], ["O", 0.9874, 0.5438, 0.5708], ["Mg", 0.3754, 0.4481, 0.7127], ["O", 0.0697, 0.0984, 0.8871], ["Mg", 0.6858, 0.8361, 0.5784], ["Mg", 0.2956, 0.513, 0.6181], ["O", 0.123, 0.8833, 0.6403], ["O", 0.7064, 0.4391, 0.5327], ["O", 0.3457, 0.3615, 0.4737], ["Mg", 0.1006, 0.1517, 0.5245], ["O", 0.2507, 0.6819, 0.8135], ["O", 0.8644, 0.8307, 0.4808], ["Ti", 0.1949, 0.1286, 0.9195], ["Ti", 0.6349, 0.6223, 0.5238], ["Mg", 0.4495, 0.9043, 0.5349], ["O", 0.6688, 0.7146, 0.7956], ["Ti", 0.6169, 0.3398, 0.567], ["Mg", 0.2433, 0.3433, 0.8393], ["O", 0.1374, 0.1463, 0.975], ["O", 0.9872, 0.7756, 0.551], ["Ti", 0.5687, 0.3472, 0.8193], ["O", 0.7256, 0.2213, 0.565], ["Ti", 0.1353, 0.3557, 0.7566], ["Mg", 0.113, 0.6426, 0.5346], ["O", 0.4887, 0.2807, 0.5459], ["O", 0.5868, 0.9872, 0.5872], ["Mg", 0.8767, 0.1825, 0.6962]]}, "structure_after_r2scan": {"lattice_angstrom": [[11.336, 0.0, 0.0], [0.0, 11.336, 0.0], [0.0, 0.0, 32.003]], "sites_fractional": [["Ga", 0.052, 0.0454, 0.4394], ["Ga", 0.2529, 0.2593, 0.4369], ["Ga", 0.9804, 0.4937, 0.4439], ["Ga", 0.2777, 0.758, 0.4524], ["Ga", 0.4825, 0.9786, 0.4503], ["Ga", 0.7702, 0.2578, 0.4326], ["Ga", 0.4579, 0.4708, 0.4492], ["Ga", 0.7659, 0.7683, 0.439], ["As", 0.1224, 0.3872, 0.3982], ["As", 0.3837, 0.1225, 0.4012], ["As", 0.1374, 0.8734, 0.404], ["As", 0.375, 0.6227, 0.4015], ["As", 0.6153, 0.3767, 0.4023], ["As", 0.8895, 0.122, 0.3951], ["As", 0.6224, 0.8818, 0.4007], ["As", 0.8771, 0.6288, 0.3962], ["Ga", 0.0057, 0.2567, 0.3527], ["Ga", 0.2537, 0.9993, 0.3561], ["Ga", 0.007, 0.7554, 0.3554], ["Ga", 0.2513, 0.5061, 0.3543], ["Ga", 0.5015, 0.2486, 0.3549], ["Ga", 0.7502, 0.9997, 0.3541], ["Ga", 0.5025, 0.7475, 0.3559], ["Ga", 0.7465, 0.502, 0.3552], ["As", 0.125, 0.125, 0.31], ["As", 0.375, 0.375, 0.31], ["As", 0.125, 0.625, 0.31], ["As", 0.375, 0.875, 0.31], ["As", 0.625, 0.125, 0.31], ["As", 0.875, 0.375, 0.31], ["As", 0.625, 0.625, 0.31], ["As", 0.875, 0.875, 0.31], ["Ga", 0.0, 0.0, 0.2657], ["Ga", 0.25, 0.25, 0.2657], ["Ga", 0.0, 0.5, 0.2657], ["Ga", 0.25, 0.75, 0.2657], ["Ga", 0.5, 0.0, 0.2657], ["Ga", 0.75, 0.25, 0.2657], ["Ga", 0.5, 0.5, 0.2657], ["Ga", 0.75, 0.75, 0.2657], ["As", 0.125, 0.375, 0.2214], ["As", 0.375, 0.125, 0.2214], ["As", 0.125, 0.875, 0.2214], ["As", 0.375, 0.625, 0.2214], ["As", 0.625, 0.375, 0.2214], ["As", 0.875, 0.125, 0.2214], ["As", 0.625, 0.875, 0.2214], ["As", 0.875, 0.625, 0.2214], ["Ga", 0.0, 0.25, 0.1771], ["Ga", 0.25, 0.0, 0.1771], ["Ga", 0.0, 0.75, 0.1771], ["Ga", 0.25, 0.5, 0.1771], ["Ga", 0.5, 0.25, 0.1771], ["Ga", 0.75, 0.0, 0.1771], ["Ga", 0.5, 0.75, 0.1771], ["Ga", 0.75, 0.5, 0.1771], ["As", 0.125, 0.125, 0.1328], ["As", 0.375, 0.375, 0.1328], ["As", 0.125, 0.625, 0.1328], ["As", 0.375, 0.875, 0.1328], ["As", 0.625, 0.125, 0.1328], ["As", 0.875, 0.375, 0.1328], ["As", 0.625, 0.625, 0.1328], ["As", 0.875, 0.875, 0.1328], ["Ga", 0.999, 0.9974, 0.0838], ["Ga", 0.2487, 0.2512, 0.0884], ["Ga", 0.0032, 0.4941, 0.0906], ["Ga", 0.2452, 0.7541, 0.0851], ["Ga", 0.4981, 0.0015, 0.0886], ["Ga", 0.7559, 0.2451, 0.0874], ["Ga", 0.4924, 0.5019, 0.0876], ["Ga", 0.7488, 0.754, 0.0908], ["As", 0.1242, 0.3757, 0.0449], ["As", 0.3737, 0.1285, 0.0433], ["As", 0.1142, 0.8655, 0.0348], ["As", 0.3633, 0.6213, 0.0399], ["As", 0.6181, 0.3649, 0.0459], ["As", 0.8743, 0.1245, 0.0367], ["As", 0.6218, 0.8715, 0.0471], ["As", 0.8791, 0.6247, 0.0505], ["Ga", 0.0198, 0.2484, 0.9957], ["Ga", 0.2356, 0.0182, 0.9991], ["Ga", 0.986, 0.7063, 0.9916], ["Ga", 0.2169, 0.5141, 0.9951], ["Ga", 0.5117, 0.2355, 0.9966], ["Ga", 0.7188, 0.0084, 0.9988], ["Ga", 0.5082, 0.7345, 0.0015], ["Ga", 0.7169, 0.5309, 0.0179], ["Mg", 0.3167, 0.1019, 0.5933], ["O", 0.1413, 0.7401, 0.7289], ["Ti", 0.7718, 0.3666, 0.6512], ["Ti", 0.7765, 0.6915, 0.6894], ["O", 0.5512, 0.0735, 0.8963], ["Mg", 0.0072, 0.9634, 0.8418], ["O", 0.9853, 0.3149, 0.946], ["O", 0.2548, 0.2021, 0.5483], ["Mg", 0.8565, 0.2307, 0.8056], ["Mg", 0.5595, 0.7852, 0.6612], ["O", 0.7085, 0.6536, 0.4762], ["Mg", 0.071, 0.4628, 0.9245], ["O", 0.8086, 0.9695, 0.5555], ["Mg", 0.6301, 0.2172, 0.9119], ["Ti", 0.5766, 0.0569, 0.6376], ["O", 0.2593, 0.3246, 0.7173], ["O", 0.5469, 0.0044, 0.5013], ["O", 0.0002, 0.5705, 0.4918], ["Mg", 0.4241, 0.1192, 0.8635], ["O", 0.7856, 0.5228, 0.6538], ["O", 0.8916, 0.3151, 0.6183], ["O", 0.6484, 0.8908, 0.8575], ["O", 0.5286, 0.7319, 0.5441], ["O", 0.1636, 0.4189, 0.5505], ["O", 0.1457, 0.1654, 0.4632], ["Mg", 0.3787, 0.6224, 0.5356], ["Mg", 0.7598, 0.4781, 0.8738], ["O", 0.9322, 0.5423, 0.8888], ["O", 0.8519, 0.8241, 0.7085], ["Ti", 0.0808, 0.5457, 0.6705], ["O", 0.4708, 0.7047, 0.83], ["O", 0.3806, 0.4644, 0.5658], ["O", 0.481, 0.1094, 0.7463], ["O", 0.6149, 0.3772, 0.6192], ["Ti", 0.0738, 0.0217, 0.6251], ["O", 0.5164, 0.8132, 0.9527], ["O", 0.7095, 0.663, 0.8877], ["O", 0.114, 0.4099, 0.6358], ["Mg", 0.6932, 0.7483, 0.9462], ["O", 0.3695, 0.0111, 0.8194], ["Mg", 0.4157, 0.9718, 0.7181], ["Ti", 0.8826, 0.9469, 0.7546], ["O", 0.4338, 0.2437, 0.818], ["O", 0.0369, 0.0434, 0.5712], ["O", 0.9597, 0.271, 0.5421], ["O", 0.8354, 0.5939, 0.7354], ["O", 0.3847, 0.406, 0.6522], ["Mg", 0.0891, 0.1078, 0.7616], ["Ti", 0.1836, 0.8874, 0.7537], ["Mg", 0.3478, 0.8276, 0.8138], ["O", 0.2424, 0.4342, 0.9475], ["Ti", 0.0318, 0.3957, 0.5821], ["O", 0.9452, 0.0708, 0.7971], ["Mg", 0.8984, 0.4328, 0.7396], ["O", 0.251, 0.6674, 0.4978], ["Ti", 0.8483, 0.6534, 0.7887], ["O", 0.8016, 0.521, 0.8163], ["Mg", 0.8511, 0.6295, 0.6086], ["Mg", 0.0212, 0.8074, 0.6883], ["Ti", 0.5011, 0.3027, 0.655], ["O", 0.7247, 0.7554, 0.6356], ["Mg", 0.1413, 0.6115, 0.7734], ["O", 0.1503, 0.9033, 0.8067], ["O", 0.8701, 0.3724, 0.4622], ["O", 0.8709, 0.7302, 0.9545], ["O", 0.106, 0.3992, 0.8654], ["Mg", 0.3751, 0.3804, 0.9159], ["O", 0.5375, 0.3275, 0.708], ["O", 0.628, 0.3563, 0.8704], ["O", 0.7594, 0.6723, 0.5572], ["O", 0.6249, 0.6912, 0.7068], ["O", 0.7487, 0.1942, 0.4869], ["Mg", 0.8891, 0.7112, 0.8953], ["O", 0.3834, 0.7768, 0.655], ["Ti", 0.624, 0.7402, 0.8457], ["Ti", 0.7533, 0.9751, 0.8933], ["O", 0.3295, 0.9239, 0.5818], ["Mg", 0.4961, 0.9816, 0.9428], ["O", 0.0899, 0.5963, 0.9718], ["O", 0.632, 0.6282, 0.9862], ["O", 0.9701, 0.661, 0.6581], ["O", 0.2009, 0.2186, 0.7926], ["O", 0.2954, 0.2213, 0.891], ["O", 0.5022, 0.5376, 0.4985], ["O", 0.5417, 0.951, 0.6771], ["Mg", 0.1633, 0.2625, 0.6722], ["Ti", 0.3561, 0.127, 0.7809], ["O", 0.2575, 0.6704, 0.5833], ["O", 0.7894, 0.0677, 0.7337], ["O", 0.188, 0.1284, 0.6348], ["O", 0.3468, 0.8383, 0.7487], ["Ti", 0.822, 0.3147, 0.5141], ["O", 0.887, 0.8905, 0.8797], ["Ti", 0.2724, 0.8041, 0.6149], ["Mg", 0.8771, 0.1445, 0.5899], ["Mg", 0.3137, 0.7012, 0.7086], ["O", 0.6874, 0.2626, 0.7879], ["Ti", 0.977, 0.4545, 0.8393], ["O", 0.505, 0.3055, 0.9461], ["O", 0.7891, 0.1304, 0.8982], ["O", 0.8141, 0.3197, 0.7034], ["Mg", 0.6746, 0.0696, 0.5316], ["O", 0.2314, 0.4544, 0.788], ["O", 0.3971, 0.5868, 0.7435], ["Ti", 0.9354, 0.9097, 0.5255], ["O", 0.2248, 0.6017, 0.6656], ["O", 0.3766, 0.8722, 0.4738], ["Ti", 0.3245, 0.3431, 0.5342], ["O", 0.0653, 0.4877, 0.7231], ["O", 0.6664, 0.177, 0.6586], ["O", 0.0359, 0.9558, 0.729], ["O", 0.9359, 0.0743, 0.6454], ["O", 0.4445, 0.1546, 0.6317], ["Mg", 0.6442, 0.1864, 0.7324], ["O", 0.8751, 0.3291, 0.8571], ["O", 0.0075, 0.0194, 0.4932], ["O", 0.363, 0.4626, 0.8591], ["O", 0.9825, 0.3531, 0.7851], ["O", 0.3024, 0.0105, 0.9428], ["O", 0.2525, 0.042, 0.7406], ["Mg", 0.5647, 0.6237, 0.7598], ["O", 0.5951, 0.1013, 0.9807], ["Mg", 0.9393, 0.2188, 0.8981], ["O", 0.0002, 0.603, 0.8057], ["O", 0.729, 0.9277, 0.9474], ["O", 0.5299, 0.4808, 0.7955], ["O", 0.0512, 0.2256, 0.718], ["Mg", 0.88, 0.6741, 0.5121], ["O", 0.8862, 0.8273, 0.7926], ["Ti", 0.368, 0.5589, 0.8139], ["O", 0.9707, 0.5347, 0.5774], ["Mg", 0.3927, 0.4315, 0.718], ["O", 0.0734, 0.0894, 0.8879], ["Mg", 0.7041, 0.8342, 0.58], ["Mg", 0.2851, 0.5074, 0.6156], ["O", 0.1324, 0.8691, 0.6405], ["O", 0.7066, 0.4323, 0.5315], ["O", 0.3404, 0.3619, 0.4739], ["Mg", 0.098, 0.1491, 0.5236], ["O", 0.2587, 0.6745, 0.8131], ["O", 0.8567, 0.8319, 0.4819], ["Ti", 0.197, 0.1233, 0.9204], ["Ti", 0.6324, 0.6176, 0.5222], ["Mg", 0.4493, 0.8915, 0.5335], ["O", 0.6845, 0.7094, 0.7947], ["Ti", 0.6101, 0.3317, 0.5634], ["Mg", 0.2502, 0.3332, 0.84], ["O", 0.1391, 0.142, 0.9761], ["O", 0.0015, 0.7749, 0.5446], ["Ti", 0.5734, 0.3395, 0.8176], ["O", 0.723, 0.2163, 0.5639], ["Ti", 0.1453, 0.3445, 0.7569], ["Mg", 0.1155, 0.6305, 0.534], ["O", 0.4817, 0.268, 0.5428], ["O", 0.5981, 0.9763, 0.5889], ["Mg", 0.8968, 0.1633, 0.6967]]}, "definitions": "The barrier for holes is the channel's valence edge less the insulator's, and that for electrons is the insulator's conduction edge less the channel's. By our own rule, the glass's valence edge passes over one filled level for every 20 anions, which in oxides usually puts it 0.2 to 0.7 eV under the highest, and with nitrogen can put it further. Its conduction edge passes over up to as many empty levels that are spread over fewer than ten atoms.", "run_times": ["r²SCAN and HSE06 on the channel's crystal in our DFT code (8 atoms): 46 s on 16 vCPUs (Intel Xeon).", "melt, quench and vibrations of the glass with PET-MAD, 6 runs (120 atoms): 4,976 to 8,808 s each on 4 vCPUs (AMD EPYC).", "r²SCAN relaxation of the glass in our DFT code, 6 runs (120 atoms): 245 to 860 s each on 16 vCPUs (AMD EPYC, Intel Xeon).", "levels of the glass in our DFT code, once with HSE06 and twice with dielectric-dependent PBE0, 6 runs (120 atoms): 356 to 1,437 s each on 16 vCPUs (AMD EPYC, Intel Xeon).", "melt and quench of the insulator on the channel with PET-MAD, 10 runs (244 atoms): 561 to 2,334 s each on 16 vCPUs (AMD EPYC, Intel Xeon).", "r²SCAN relaxation of the stack in our DFT code, 10 runs (244 atoms): 209 to 630 s each on 16 vCPUs (AMD EPYC, Intel Xeon)."]}